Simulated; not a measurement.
{"formula": "SiO2", "space_group": "Pm-3m", "property": "effective masses", "method": {"name": "r²SCAN without spin–orbit coupling or phonons, as the bare bands' conductivity masses, averaged over each edge's carriers at 300 K", "program": "The DFT code and BoltzTraP2 26.3.1", "known_error": "We have no test on bands as narrow as its holes', whose masses depend strongly on the functional, and whose real carriers often hop as small polarons, while in our tests the electrons' masses of 12 semiconductors were 8% off HSE06's."}, "notes": ["The distance to the next band is the least at one k-point, among the states within 0.1 eV of the edge.", "A density-of-states mass gives the effective density of states at 300 K, and can lie under the conductivity mass where a band isn't parabolic.", "Values are capped at 50 mₑ. A heavier mass is only rough, and the interpolation's noise can make it far too light.", "The remaining notes are on the crystal's structure and ground state.", "A real form can lie above another if it is made at high pressure or temperature. DFT can also misrank two forms, as r²SCAN puts rutile above anatase, and hcp Co above bcc.", "The gap in r²SCAN is typically 20 to 30% too narrow, by our tests."], "caution": "The crystal's structure or ground state is in some doubt; see the notes after the results.", "structure": {"cell": {"a": 11.909}, "sites": [["Si", "24k", 0, 0.1833, 0.3689], ["O", "12h", 0.2166, 0.5, 0], ["O", "12i", 0, 0.2965, 0.2965], ["O", "24m", 0.1109, 0.1109, 0.3396]], "relaxed_in": "r²SCAN", "starting_structure": "a measured one from the Crystallography Open Database"}, "values": {"electron_mass_mₑ": 0.79, "electron_density_of_states_mass_mₑ": 0.77, "effective_density_of_conduction_states_at_300_K_per_cm3": 1.7e+19, "conduction_bottom_at": "Γ", "distance_to_the_next_conduction_band_eV": 0.63, "hole_mass_mₑ": "over 50", "hole_density_of_states_mass_mₑ": 23, "effective_density_of_valence_states_at_300_K_per_cm3": 2.8e+21, "valence_top_at": "M", "distance_to_the_next_valence_band_eV": 0.0}, "measured": ["Measured on SiO2 (amorphous): electron mass 0.5 m_e (film, tunnelling effective mass, thermally grown thin oxide, Fowler-Nordheim tunnelling)."], "ground_state": {"method": "r²SCAN", "program": "dft", "energy_above_hull_meV_per_atom": 25, "magnetic_order": "none"}, "notes_on_the_results": {"notes": ["The valence band comes within 0.02 eV of its top at Γ too.", "Holes, whose edge lies at M: 730 mₑ in all directions. Their band comes within 0.02 eV of that edge at Γ, where the gap counts as direct. Their density-of-states mass, with all bands and valleys, is 23.0 mₑ. At the edge's own wavevector, the next band lies 0.01 eV lower. Among the states within 0.1 eV of the edge, that vertical distance falls to zero.", "The remaining notes are on the crystal's structure and ground state.", "The crystal lies 25 meV per atom above another structure of this formula, a measured one (COD 9005017) in space group P3_221."]}, "run_times": {"this_property": ["r²SCAN single point with band energies, 6 runs (72 atoms, 2×2×2 k-mesh): from 17 s (bands at 1 k-point) to 10 min (bands at 320 k-points) on 16 vCPUs (Intel Xeon), summing to 20 min.", "BoltzTraP2, band interpolation and Boltzmann transport (72 atoms, 18 bands, 57 irreducible k-points): 4 s on 4 vCPUs (AMD EPYC).", "Together these used 5.3 vCPU-hours."]}}